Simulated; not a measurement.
{"formula": "Ca5Y7Al16Cr2Si2O48", "space_group": "P1", "property": "effective masses", "method": {"name": "r²SCAN+U without spin–orbit coupling or phonons, as the bare bands' conductivity masses, averaged over each edge's carriers at 300 K", "program": "The DFT code and BoltzTraP2 26.3.1"}, "notes": ["A carrier's mass is the harmonic mean over directions.", "The distance to the next band is the least at one k-point, among the states within 0.1 eV of the edge.", "A density-of-states mass is that of one band with both spins which would hold as many carriers.", "The moments are held in their order, which a real crystal may have lost at 300 K. Another order, even of nearly the same energy, can halve or double a heavy mass.", "Values are capped at 50 mₑ. A heavier mass is only rough, and the interpolation's noise can make it far too light.", "These masses can depend strongly on the U, and with the same U two codes differed by a quarter in one of our tests. Real carriers in such a crystal may hop as small polarons, which are left out.", "Coordinates of k are in the reciprocal axes of the conventional cell.", "The remaining notes are on the crystal's structure and ground state.", "r²SCAN+U can choose the wrong magnetic order, or give one to a crystal that really has none."], "caution": "Some of these results are doubtful; see the notes after them.", "values": {"electron_mass_mₑ": "over 50", "electron_masses_by_direction_mₑ": {"at 2° from [111]": "over 50", "at 11° from [01−1]": "over 50", "at 14° from [1−1−1]": "over 50"}, "electron_density_of_states_mass_mₑ": 10, "effective_density_of_conduction_states_at_300_K_per_cm3": 8.4e+20, "conduction_bottom_at": "zone-boundary point k = (0, 0.5, −0.5)", "distance_to_the_next_conduction_band_of_its_spin_eV": 0.07, "distance_to_the_conduction_bottom_of_the_other_spin_eV": 1.32, "hole_mass_mₑ": 16, "hole_masses_by_direction_mₑ": {"at 8° from [101]": 6.2, "at 9° from [10−1]": 41, "at 4° from the normal to the ac plane": "over 50"}, "hole_density_of_states_mass_mₑ": 6.3, "effective_density_of_valence_states_at_300_K_per_cm3": 4e+20, "valence_top_at": "zone-boundary point k = (0, 0, 0.5)", "distance_to_the_next_valence_band_of_its_spin_eV": 0.1, "distance_to_the_valence_top_of_the_other_spin_eV": 0.4}, "structure": {"cell": {"a": 10.391, "b": 10.394, "c": 10.425, "alpha": 109.4, "beta": 109.49, "gamma": 109.46}, "sites": [["Ca", "1a", 0, 0, 0], ["Ca", "1a", 0.003, 0.3866, 0.1351], ["Ca", "1a", 0.1223, 0.7496, 0.1284], ["Ca", "1a", 0.129, 0.2592, 0.6297], ["Ca", "1a", 0.2449, 0.8786, 0.8772], ["Y", "1a", 0.2476, 0.7617, 0.5067], ["Y", "1a", 0.4983, 0.506, 0.0016], ["Y", "1a", 0.5001, 0.3777, 0.6276], ["Y", "1a", 0.6208, 0.0071, 0.8813], ["Y", "1a", 0.6323, 0.5144, 0.3804], ["Y", "1a", 0.7531, 0.8861, 0.3801], ["Y", "1a", 0.7518, 0.2598, 0.5036], ["Al", "1a", 0.0005, 0.8766, 0.6293], ["Al", "1a", 0.0018, 0.5079, 0.505], ["Al", "1a", 0.1264, 0.0075, 0.3843], ["Al", "1a", 0.1338, 0.5141, 0.8854], ["Al", "1a", 0.2567, 0.2582, 0.0068], ["Al", "1a", 0.3744, 0.6398, 0.7558], ["Al", "1a", 0.3749, 0.1338, 0.7552], ["Al", "1a", 0.378, 0.6323, 0.2542], ["Al", "1a", 0.5007, 0.0049, 0.5058], ["Al", "1a", 0.5041, 0.8826, 0.1275], ["Al", "1a", 0.6229, 0.7547, 0.6271], ["Al", "1a", 0.6294, 0.2602, 0.1298], ["Al", "1a", 0.7531, 0.3871, 0.8812], ["Al", "1a", 0.8757, 0.6307, 0.7532], ["Al", "1a", 0.8796, 0.1352, 0.2626], ["Al", "1a", 0.8819, 0.6315, 0.2528], ["Cr", "1a", 0.3673, 0.1208, 0.2474], ["Cr", "1a", 0.8831, 0.1379, 0.7622], ["Si", "1a", 0.2506, 0.3838, 0.3813], ["Si", "1a", 0.7506, 0.7582, 0.0025], ["O", "1a", 0.0555, 0.2127, 0.9461], ["O", "1a", 0.0673, 0.6445, 0.8686], ["O", "1a", 0.07, 0.2396, 0.2552], ["O", "1a", 0.0758, 0.8132, 0.3381], ["O", "1a", 0.181, 0.0196, 0.2401], ["O", "1a", 0.1863, 0.5478, 0.0764], ["O", "1a", 0.1947, 0.9353, 0.6696], ["O", "1a", 0.197, 0.6494, 0.6518], ["O", "1a", 0.2566, 0.1125, 0.054], ["O", "1a", 0.2676, 0.5274, 0.3442], ["O", "1a", 0.2827, 0.5189, 0.8357], ["O", "1a", 0.2835, 0.1553, 0.5747], ["O", "1a", 0.298, 0.2524, 0.8564], ["O", "1a", 0.3013, 0.4401, 0.5667], ["O", "1a", 0.3625, 0.8088, 0.3602], ["O", "1a", 0.3645, 0.9393, 0.1437], ["O", "1a", 0.3826, 0.3311, 0.3684], ["O", "1a", 0.4009, 0.4531, 0.1589], ["O", "1a", 0.4607, 0.0181, 0.6592], ["O", "1a", 0.4613, 0.8352, 0.9357], ["O", "1a", 0.4768, 0.7547, 0.6762], ["O", "1a", 0.4818, 0.1219, 0.935], ["O", "1a", 0.4959, 0.1519, 0.456], ["O", "1a", 0.4998, 0.7325, 0.174], ["O", "1a", 0.5571, 0.338, 0.8361], ["O", "1a", 0.5662, 0.6258, 0.8598], ["O", "1a", 0.5723, 0.2537, 0.2743], ["O", "1a", 0.5798, 0.7164, 0.4352], ["O", "1a", 0.6693, 0.6067, 0.6313], ["O", "1a", 0.6798, 0.4566, 0.175], ["O", "1a", 0.6962, 0.0364, 0.2775], ["O", "1a", 0.6997, 0.054, 0.5571], ["O", "1a", 0.755, 0.4279, 0.7296], ["O", "1a", 0.7592, 0.7167, 0.144], ["O", "1a", 0.7732, 0.9559, 0.7702], ["O", "1a", 0.776, 0.2062, 0.1379], ["O", "1a", 0.7905, 0.941, 0.0563], ["O", "1a", 0.7922, 0.2274, 0.8651], ["O", "1a", 0.8528, 0.5127, 0.5507], ["O", "1a", 0.8555, 0.7343, 0.4293], ["O", "1a", 0.8755, 0.74, 0.9475], ["O", "1a", 0.8922, 0.5307, 0.074], ["O", "1a", 0.9511, 0.0298, 0.6424], ["O", "1a", 0.9544, 0.3126, 0.4552], ["O", "1a", 0.9705, 0.0458, 0.3718], ["O", "1a", 0.9738, 0.3121, 0.7432], ["O", "1a", 0.9813, 0.8234, 0.7663], ["O", "1a", 0.9954, 0.5552, 0.3571]], "relaxed_in": "r²SCAN+U (U = 1 eV on Cr)", "starting_structure": "a calculated one from the Materials Project"}, "ground_state": {"method": "r²SCAN+U", "program": "dft", "energy_above_hull_meV_per_atom": 32, "magnetic_order": "ferromagnetic", "kind_of_order_is_decided_in_this_method": false}, "notes_on_the_results": {"notes": ["Electrons, whose edge lies at the zone-boundary point k = (0, 0.5, −0.5): 70 mₑ at 2° from [111], 590 at 11° from [01−1] and 1400 at 14° from [1−1−1], with a harmonic mean of 180. Their density-of-states mass, that of one band with both spins which would hold as many carriers as all their valleys do, is 10.4 mₑ. At the edge's own wavevector, the next band of its spin lies 0.10 eV higher. Among the states within 0.1 eV of the edge, that vertical distance falls to about 0.07 eV. The other spin's edge lies about 1.32 eV higher.", "The valence band comes within 0.02 eV of its top at the zone-boundary point k = (0, 0.5, −0.5) too.", "Holes, whose edge lies at the zone-boundary point k = (0, 0, 0.5): 6.20 mₑ at 8° from [101], 41.4 at 9° from [10−1] and 470 at 4° from the normal to the ac plane, with a harmonic mean of 16.0. Their band comes within 0.02 eV of that edge at the zone-boundary point k = (0, 0.5, −0.5), where the gap counts as direct. Their density-of-states mass, that of one band with both spins which would hold as many carriers as all their valleys do, is 6.34 mₑ. At the edge's own wavevector, the next band of its spin lies 0.17 eV lower. Among the states within 0.1 eV of the edge, that vertical distance falls to about 0.10 eV. The other spin's edge lies about 0.40 eV lower.", "HSE06 puts the conduction bottom at Γ, so the electrons' masses may differ from these.", "The gap of these bands, 0.36 eV, is well under HSE06's, 1.64, but HSE06 can overstate the gaps of such compounds, so either may be the nearer.", "The real crystal may be a metal, without these band edges.", "The remaining notes are on the crystal's structure and ground state.", "The magnetic order is undecided, since the lowest states are too close to rank with confidence.", "In our tests on oxides of tetravalent or pentavalent Cr, so narrow a gap in r²SCAN with a U was typically a quarter of HSE06's. So it may be several times too narrow, though the only one that we could set against measurement was too wide."], "on_the_method": {"known_error": "We have no test on magnets or on bands as narrow as its electrons' and holes', whose masses depend strongly on the functional and the U, and whose real carriers often hop as small polarons."}}, "run_times": {"this_property": ["r²SCAN+U single point with band energies, 7 runs (80 atoms, 4×4×4 k-mesh, spin-polarised): from 3.4 min (bands at 36 k-points) to 8.0 min (bands at 160 k-points) on 16 vCPUs (AMD EPYC), summing to 46 min.", "BoltzTraP2, band interpolation and Boltzmann transport (80 atoms, 9 bands, 204 irreducible k-points): 3 s on 4 vCPUs (AMD EPYC).", "Together these used 12 vCPU-hours."]}}